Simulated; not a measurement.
{"formula": "Li2ScIO6", "space_group": "R3", "property": "refractive index and optical absorption", "method": {"name": "r²SCAN by independent particles, moved to HSE06's gap, without excitons, local fields, phonons or spin–orbit coupling", "program": "dft", "known_error": "In our tests on 54 crystals with direct gaps over 1.2 eV, it missed the refractive index measured below the gap by 3% on average, while Abbe numbers were about a quarter too high, and absorption near the edge was often only half the measured."}, "notes": ["If p, d or f levels of I form a band edge, spin–orbit coupling mixes them, which can brighten a weak or forbidden transition, though not one that parity forbids.", "Coordinates of k are in the reciprocal axes of the conventional cell.", "The remaining notes are on the crystal's structure and ground state.", "The gap in r²SCAN is typically 20 to 30% too narrow, by our tests."], "structure": {"cell": {"a": 5.124, "c": 13.735}, "sites": [["Li", "3a", 0, 0, 0], ["Li", "3a", 0, 0, 0.4889], ["Sc", "3a", 0, 0, 0.2123], ["I", "3a", 0, 0, 0.706], ["O", "9b", 0.0116, 0.3794, 0.4465], ["O", "9b", 0.0502, 0.6836, 0.2892]], "relaxed_in": "r²SCAN", "starting_structure": "a calculated one from the Alexandria database"}, "values": {"refractive_index_at_long_wavelengths": 1.89, "electronic_permittivity": 3.56, "refractive_index_at_589_nm": 1.92, "refractive_index_at_589_nm_by_polarisation": {"across c": 1.92, "along c": 1.93}, "birefringence_at_long_wavelengths": 0.007, "birefringence_at_589_nm": 0.01, "abbe_number": 40, "onset_of_direct_absorption_at_1_per_μm_eV": 4.98, "onset_above_band_gap_eV": 0.31, "onset_of_direct_absorption_at_10_per_μm_eV": 5.4, "direct_absorption_at_589_nm_per_μm": 0, "efficiency_of_an_ideal_solar_cell_0.5_μm_thick_by_direct_absorption_percent": 0.0}, "ground_state": {"method": "r²SCAN", "program": "dft", "energy_above_hull_meV_per_atom": 0, "magnetic_order": "none"}, "notes_on_the_results": {"notes": ["Every transition is moved up by 1.24 eV, which makes the least direct gap 4.95 eV, as in HSE06. The band gap in HSE06 is 4.67 eV, and without phonons nothing is absorbed between the two.", "The transition across r²SCAN's least direct gap, at the zone-boundary point k = (0, 0.5, 1), is weak: its Kane energy 2|p|²/m is 0.01 eV, as a mean over polarisations. No transition at that point up to 3.0 eV higher has a mean Kane energy of 1 eV.", "The polarisations' onsets lie close together: their spread, from where one reaches 1 per μm to where all do, is 0.01 eV.", "Up to 12 eV, the mean ε₂, smoothed by 0.1 eV, has peaks of 2.0 at 6.4 eV, 3.5 at 7.3 eV, 3.6 at 9.1 eV and 6.2 at 11.1 eV.", "The onsets share the error of HSE06's gap. In our tests on crystals other than halides to which it gave 4 to 6 eV, HSE06 missed 14 measured band gaps by 0.4 eV on average, nearly always too narrow, and 28 edges of absorption by as much, either way."]}, "run_times": {"this_property": ["HSE06 single point with band energies (10 atoms, 4×4×4 k-mesh, bands at 1 k-point): 12 s on 16 vCPUs (Intel Xeon).", "r²SCAN single point with independent-particle optics (10 atoms, 196 k-points, 66 bands, k·p interpolation between the k-points): 39 s on 4 vCPUs (Intel Xeon).", "r²SCAN single point with independent-particle optics (10 atoms, 196 k-points, 1 k-point for the optics, 22 empty bands): 21 s on 4 vCPUs (Intel Xeon).", "Together these used 7.2 vCPU-minutes."]}}